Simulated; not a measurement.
{"formula": "InSiTe", "space_group": "R-3m", "property": "relaxed structure and formation energy", "method": {"name": "r²SCAN+rVV10", "program": "dft", "known_error": "On layered crystals in our tests, it missed measured formation enthalpies by 0.08 eV per atom and volumes by 1.9% on average. Its competing phases and elements may have used any of our builds. Put on one zero, their energies agreed within 0.13 meV per atom in nine of ten, but about one magnetic run in fifty ended in another state."}, "notes": ["The values with spin–orbit coupling rest on a further run, with no atom moved. All the others leave it out.", "The hull is built from a list of measured and predicted phases of these elements, in the same method. Most of those were relaxed by a learned potential and then loosely by DFT, which in a few left the potential's cell as it was.", "The formation energy is relative to fcc In, diamond Si and trigonal Te.", "Our list of phases has no other structure of this formula, so none was compared.", "Without spin–orbit coupling, a narrow gap in r²SCAN+rVV10 of a compound of Sb, Te, Hg or Tl can be too wide as well as too narrow.", "With spin–orbit coupling a gap in r²SCAN+rVV10 is usually too narrow, so it needn't be nearer the real one than the gap without."], "caution": "Some of these results are doubtful; see the notes after them.", "values": {"formation_energy_eV_per_atom": -0.193, "energy_above_hull_meV_per_atom": 100, "cohesive_energy_eV_per_atom": 3.52, "band_gap_eV": 0.61, "gap_is_direct": true, "least_direct_gap_eV": 0.61, "density_g_per_cm3": 5.02, "volume_Å3_per_atom": 29.81, "magnetic_order": "none", "formation_energy_with_spin_orbit_eV_per_atom": -0.19, "band_gap_with_spin_orbit_eV": 0.5, "least_direct_gap_with_spin_orbit_eV": 0.5, "dimensions_of_bonding": 2, "is_polar": false, "nearest_neighbours_Å": {"Si–Si": 2.47, "In–Si": 2.58, "In–Te": 2.8}, "neighbours": {"In": "1 Si at 2.58 Å and 3 Te at 2.80 Å [InSiTe₃, with angles of 94 and 122°]", "Si": "3 Si at 2.47 Å and 1 In at 2.58 Å", "Te": "3 In at 2.80 Å [TeIn₃ trigonal pyramid]"}, "lowest_mixture_of_other_formulas": [{"formula": "InTe", "space_group": "R3m", "share_of_atoms": 0.667, "formation_energy_eV_per_atom": -0.439, "structure_is_by_analogy": true}, {"formula": "Si", "share_of_atoms": 0.333}], "energy_above_that_mixture_meV_per_atom": 100}, "structure": {"cell": {"a": 4.104, "c": 36.788}, "sites": [["In", "6c", 0, 0, 0.2463], ["Si", "6c", 0, 0, 0.1761], ["Te", "6c", 0, 0, 0.3799]], "relaxed_in": "r²SCAN+rVV10", "before_relaxation": {"source": "a guess, made by putting other elements into a structure that a learned potential had relaxed, and scaling its cell", "space_group": "R-3m", "cell": {"a": 4.141, "c": 38.976}, "sites": [["In", "6c", 0, 0, 0.2408], ["Si", "6c", 0, 0, 0.1762], ["Te", "6c", 0, 0, 0.3918]]}}, "notes_on_the_results": {"notes": ["DFT reaches this structure both by itself and after a learned potential has taken the relaxation's first steps. No distortion of lower symmetry was looked for, except any that an order of spins or orbitals brings, so the crystal may be unstable against one.", "With a gap as narrow as this crystal's, r²SCAN+rVV10 can put the wrong valley lowest, as it does in Ge.", "The crystal's relaxation moved far from the starting structure.", "Through its 3 Te, In shares corners with 6 In (In–Te–In 94°). That count leaves out Si.", "The strongest bonds, judged by their lengths, form layers, and the shortest contact between those is Te–Te at 4.16 Å.", "No moments survive from a start with parallel spins.", "The band gap is direct, at the zone-boundary point k = (0, 0, 1.5). Here k is in the reciprocal axes of the conventional cell."]}, "run_times": {"relaxation_and_ground_state": ["The learned potential PET-MAD, first guess at the structure, which DFT may not use (6 atoms): 12 s on 4 vCPUs (Intel Xeon).", "r²SCAN+rVV10 single point, 3 runs (6 atoms): from 6 s (100 k-points) to 8 s (64 k-points, spin-polarised) on 4 vCPUs (AMD EPYC), summing to 21 s.", "r²SCAN+rVV10 relaxation, 4 runs (6 atoms): from 6 s (64 k-points, 2 steps) to 14 s (98 k-points, 7 steps) on 4 vCPUs (AMD EPYC), summing to 42 s.", "r²SCAN+rVV10 relaxation (6 atoms, 256 k-points, 5 steps): 8 s on 16 vCPUs (AMD EPYC).", "r²SCAN+rVV10 single point with band energies, 2 runs (6 atoms, 128 k-points): 6 s (bands at 3 k-points) and 11 s (bands at 89 k-points) on 4 vCPUs (AMD EPYC).", "r²SCAN+rVV10+SOC single point with band energies, 2 runs (6 atoms, 100 k-points): 5 s (bands at 6 k-points) and 8 s (with a search for the band edges over many further k-points) on 16 vCPUs (AMD EPYC).", "Together these used 12 vCPU-minutes."]}}